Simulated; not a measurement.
{"formula": "CuScHfSe4", "space_group": "Imma", "property": "point defect", "of": {"defect": "Cu on Sc's site"}, "method": {"name": "r²SCAN supercell at one k-point, searched from several starting structures in PBEsol, corrected for its size, and set against HSE06's band edges", "program": "VASP 6.6.1, with our DFT code for the band edges and the permittivity, and pydefect 0.10.1 for the correction", "known_error": "This sort of defect wasn't checked systematically, but donors' levels deeper than 0.1 eV were 0.4 eV from measured ones on average, and anion vacancies' 0.6 eV; formation energies were 0.5 eV off for Schottky and Frenkel pairs, nearly all in halides, and a like calculation of neutral oxygen vacancies was 0.8 eV off; those tests had no host whose gap r²SCAN closes."}, "notes": ["Charges from 0 to −4 were calculated, in a supercell of 56 atoms whose images lie 10.9 Å apart. There, at one mean-value k-point, away from Γ, VASP relaxed 16 defect structures with PBEsol, and then, with r²SCAN, the best at each charge that the defect held. A relaxation stops, often at its first step in the second functional, once it is predicted to gain under 4 meV more in the first or 8 meV in the second, and that gain is counted. One that runs out of steps may have up to 50 meV left. The size correction (after Kumagai and Oba) uses a static permittivity of 19 to 32 by axis, from our DFT code's perturbation theory with r²SCAN. That functional gives this crystal next to no gap, so the permittivity is a rough one, from a coarse k-mesh that avoids the points of high symmetry.", "The values leave out spin–orbit coupling.", "The remaining notes are on the crystal's structure and ground state.", "r²SCAN puts Cu's and Ag's filled d levels too high, so such a compound's gap is typically 0.6 to 1.1 eV too narrow, and can close."], "caution": "Some of these results are doubtful; see the notes after them.", "structure": {"cell": {"a": 7.692, "b": 7.707, "c": 10.906}, "sites": [["Cu", "4e", 0, 0.25, 0.6198], ["Sc", "4a", 0, 0, 0], ["Hf", "4c", 0.25, 0.25, 0.25], ["Se", "8h", 0, 0.0066, 0.2494], ["Se", "8i", 0.2443, 0.25, 0.0062]], "relaxed_in": "r²SCAN", "starting_structure": "a calculated one from the Alexandria database"}, "values": {"host_band_gap_eV": 0.59, "stable_charges": [0, -1, -2], "further_charges_may_be_stable": true, "transition_levels": [{"charges": "0/-1", "above_valence_band_eV": null, "below_conduction_band_eV": null}, {"charges": "-1/-2", "above_valence_band_eV": 0.54, "below_conduction_band_eV": 0.04}], "formation_energy_with_fermi_level_at_valence_band_top_eV": {"0": null, "-1": 1.31, "-2": 1.85}, "formation_energy_with_fermi_level_in_mid_gap_eV": 1.02, "growth_for_these_energies": {"favours_the_defect": "most", "chemical_potentials_from_elements_at_0_K_eV": {"Cu": -0.22, "Sc": -4.64}, "in_equilibrium_with": ["solid HfSe₂ from the Materials Project", "solid CuSe from our own calculations"]}, "opposite_growth": {"chemical_potentials_from_elements_at_0_K_eV": {"Cu": 0.0, "Sc": -3.99}, "in_equilibrium_with": ["elemental Cu", "solid HfSe₂ from the Materials Project", "solid Sc₂Se₃ from the Materials Project"], "adds_to_formation_energy_eV": 0.44}, "unpaired_electrons": {"-1": 1, "-2": 0}}, "ground_state": {"method": "r²SCAN", "program": "our DFT code", "energy_above_hull_meV_per_atom": 0, "magnetic_order": "none"}, "notes_on_the_results": {"notes": ["Aligned by the mean electrostatic potential, HSE06's valence-band top lies 0.38 eV below r²SCAN's, and its conduction-band bottom 0.18 eV above r²SCAN's, whose gap is 0.02 eV with the supercell's settings. Since its bands meet or nearly do, r²SCAN's edges needn't be the same states as HSE06's, so whatever rests on them is rough. Unless it is said below, a deep level stays put while those edges move, so its depth changes by that edge's shift.", "The level (0/−1) isn't given: a further hole may well be held like the one before it, but this method can't show how deeply. It isn't known whether the defect can turn positive.", "At a charge of −2, it has 4 Se at 2.36 to 2.89 Å, where Sc had 6 Se at 2.69 to 2.72 Å (of which 2 Se are now 3.27 to 3.51 Å away), and lies 0.9 Å off the site. At a charge of −1, with one unpaired electron and 37% of the atoms' spin on one Cu, it has 6 Se at 2.58 to 2.89 Å, where Sc had 6 Se at 2.69 to 2.72 Å.", "Where Cu has a partly filled d or f shell, its levels are less sure, since r²SCAN misplaces such a shell. That near the conduction-band bottom, and at so high a charge, (−1/−2) may not lie in the gap at all, given the error of the correction for the cell's size.", "These further numbers aren't settled. By r²SCAN's own states, at 0, −1 and −2, (0/−1) lies 0.48 eV inside the valence band. A carrier in a wide orbital is counted from its band edge there, and moves with it from r²SCAN to HSE06. The energy of so spread a hole depends on the cell. At its one k-point, the perfect crystal's highest filled level lies 0.22 eV below the valence-band top.", "These numbers aren't settled, and are only for information. With the Fermi level at the valence-band top, the formation energy came out at 1.30 eV or less at a charge of 0. A bound isn't a run's energy, but that of the next charge with a weakly bound carrier added.", "The level (−1/−2) lies inside r²SCAN's own conduction band, and would leave the gap if it moved with that edge to HSE06's. The depth of the level (−1/−2) is nearly all the valence-band top's move to HSE06's and the size correction, so it may in truth be shallow. Each charge's spin was chosen at a k-point that splits degenerate levels, and in PBEsol unless another came close there, so a higher one may be the true one. Only the nearest neighbours are listed, so longer bonds may be left out."]}, "run_times": {"this_property": ["Our DFT code, r²SCAN single point (14 atoms, 3×3×3 k-mesh): 18 s on 4 vCPUs (Intel Xeon).", "Our DFT code, HSE06 single point, 2 runs (14 atoms, 48 k-points): 1.9 to 3.6 min each on 16 vCPUs (Intel Xeon).", "Our DFT code, HSE06 single point with band energies (14 atoms, 48 k-points, bands at 4 k-points): 4.6 min on 16 vCPUs (Intel Xeon).", "Our DFT code, r²SCAN single point with band energies (14 atoms, 4×4×4 k-mesh, bands at 4 k-points): 27 s on 4 vCPUs (Intel Xeon).", "Our DFT code, r²SCAN DFPT permittivity and Born charges with their ground state (14 atoms, 3×3×3 k-mesh): 7.3 min on 16 vCPUs (Intel Xeon).", "Our DFT code, r²SCAN DFPT Γ-point phonons with their ground state (14 atoms, 3×3×3 k-mesh): 34 min on 16 vCPUs (Intel Xeon).", "pydefect, finite-size charge corrections, 15 runs: 2 to 3 s each on 4 vCPUs (AMD EPYC), summing to 37 s.", "Its runs, timed or not, include those on the perfect crystal, and any on an element, but not those behind its hull of competing phases."]}}